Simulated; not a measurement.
{"formula": "Tl2LaAcS4", "space_group": "P2/m", "property": "electric field gradients and quadrupole couplings", "method": {"name": "r²SCAN+rVV10", "program": "dft", "known_error": "In our tests on 74 crystals, 83 quadrupole couplings of various elements lay typically 10% from the measured ones, and within 25% four times in five, though small ones can be far off."}, "notes": ["The gradients are for atoms at rest. Vzz is the tensor's principal value of largest size. A coupling is the size of eQVzz/h, for the isotope's tabulated quadrupole moment Q (Stone, IAEA, INDC(NDS)-0833, 2021). A site's number counts its element's sites in the structure's order.", "Spin–orbit coupling is left out, which can move the gradients at and beside Tl. In our tests it moved some heavy elements' by next to nothing, and Bi's in Bi₂Se₃ by over half.", "We haven't compared a gradient at Tl1, Tl2 and Ac with measurement, so the known error doesn't cover it.", "The remaining notes are on the crystal's structure and ground state.", "The gap in r²SCAN+rVV10 is typically 20 to 30% too narrow, by our tests."], "values": {"sites": {"Tl1": {"Vzz_1e21_V_per_m2": -4.92, "asymmetry": 0.06}, "Tl2": {"Vzz_1e21_V_per_m2": -4.47, "asymmetry": 0.02}, "La": {"Vzz_1e21_V_per_m2": 5.49, "asymmetry": 0.14, "Vzz_axis": "at 66° to its shortest bond (to S)", "isotope": "139La", "quadrupole_coupling_size_MHz": 27.3, "highest_NQR_line_MHz": 5.84}, "Ac": {"Vzz_1e21_V_per_m2": 14.9, "asymmetry": 0.24}, "S1": {"Vzz_1e21_V_per_m2": 0.93, "asymmetry": 0.75, "isotope": "33S", "quadrupole_coupling_size_MHz": 1.57, "highest_NQR_line_MHz": 0.855}, "S2": {"Vzz_1e21_V_per_m2": 1.2, "asymmetry": 0.51, "isotope": "33S", "quadrupole_coupling_size_MHz": 2.02, "highest_NQR_line_MHz": 1.05}}}, "structure": {"cell": {"a": 7.506, "b": 4.332, "c": 7.754, "beta": 108.81}, "sites": [["Tl", "1a", 0, 0, 0], ["Tl", "1e", 0.5, 0.5, 0], ["La", "1f", 0, 0.5, 0.5], ["Ac", "1g", 0.5, 0, 0.5], ["S", "2m", 0.2298, 0, 0.7099], ["S", "2n", 0.2551, 0.5, 0.2869]], "relaxed_in": "r²SCAN+rVV10", "starting_structure": "a calculated one from the Alexandria database"}, "ground_state": {"method": "r²SCAN+rVV10", "program": "dft", "energy_above_hull_meV_per_atom": 30, "magnetic_order": "none"}, "run_times": {"this_property": ["r²SCAN+rVV10 single point with electric field gradients (8 atoms, 168 k-points): 22 s on 4 vCPUs (Intel Xeon)."]}}